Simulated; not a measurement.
{"formula": "NaCaMn3Si5O14(OH)", "space_group": "P-1", "property": "electric field gradients and quadrupole couplings", "method": {"name": "r²SCAN+U (U = 1.7 eV on Mn)", "program": "dft", "known_error": "In our tests on 74 crystals, none a known magnet or with a U, 83 quadrupole couplings lay typically 10% from the measured ones, but small ones can be far off, and in four salts with nearly degenerate d orbitals Fe's Mössbauer splittings were mostly 1.6 to 3 times too large."}, "notes": ["The gradients are for atoms at rest. Vzz is the tensor's principal value of largest size. A coupling is the size of eQVzz/h, for the isotope's tabulated quadrupole moment Q (Stone, IAEA, INDC(NDS)-0833, 2021). A site's number counts its element's sites in the structure's order.", "The gradients are those of the magnetic state, whose order, uneven filling of the orbitals or slight distortion can give a site a gradient or an asymmetry that the structure's symmetry forbids. Where it makes a site's atoms differ, the largest is given. An NQR line leaves out the hyperfine field of that order, which would split it.", "Our tests had no ²H. Where water or a CH₃, NH₃ or NH₄ group turns, a measured coupling is an average, and can be far smaller.", "The remaining notes are on the crystal's structure and ground state.", "In our tests on oxides of divalent Mn or Ni, the gap in r²SCAN with a U was mostly too narrow, by up to 1.8 eV.", "r²SCAN+U can choose the wrong magnetic order, or give one to a crystal that really has none."], "caution": "Some of these results are doubtful; see the notes after them.", "structure": {"cell": {"a": 6.778, "b": 7.702, "c": 11.708, "alpha": 106.85, "beta": 92.27, "gamma": 94.14}, "sites": [["Na", "2i", 0.1278, 0.3237, 0.3518], ["Ca", "2i", 0.2182, 0.7724, 0.9739], ["Mn", "2i", 0.3266, 0.9623, 0.2657], ["Mn", "2i", 0.3783, 0.1961, 0.5608], ["Mn", "2i", 0.437, 0.405, 0.8503], ["H", "2i", 0.0372, 0.0886, 0.4228], ["Si", "2i", 0.0752, 0.5455, 0.171], ["Si", "2i", 0.1447, 0.7339, 0.4422], ["Si", "2i", 0.1923, 0.0048, 0.7768], ["Si", "2i", 0.2856, 0.1969, 0.0505], ["Si", "2i", 0.3771, 0.6571, 0.6465], ["O", "2i", 0.0194, 0.0095, 0.292], ["O", "2i", 0.0608, 0.1799, 0.5076], ["O", "2i", 0.0732, 0.5843, 0.3165], ["O", "2i", 0.1213, 0.3252, 0.1269], ["O", "2i", 0.1408, 0.4562, 0.8876], ["O", "2i", 0.1641, 0.0753, 0.9222], ["O", "2i", 0.2118, 0.6135, 0.5302], ["O", "2i", 0.2523, 0.6788, 0.1475], ["O", "2i", 0.2613, 0.7939, 0.7576], ["O", "2i", 0.3188, 0.8827, 0.4356], ["O", "2i", 0.3394, 0.0449, 0.1114], ["O", "2i", 0.3644, 0.1253, 0.7348], ["O", "2i", 0.4192, 0.4728, 0.6774], ["O", "2i", 0.4306, 0.2324, 0.3843], ["O", "2i", 0.4677, 0.3262, 0.0291]], "relaxed_in": "r²SCAN+U (U = 1.7 eV on Mn)", "starting_structure": "a calculated one from the Materials Project"}, "values": {"sites": {"Na": {"Vzz_1e21_V_per_m2": -1.46, "asymmetry": 0.57, "Vzz_axis": "at 12° to its shortest bond (to O)", "isotope": "23Na", "quadrupole_coupling_size_MHz": 3.67, "highest_NQR_line_MHz": 1.93}, "Ca": {"Vzz_1e21_V_per_m2": 3.66, "asymmetry": 0.76, "isotope": "43Ca", "quadrupole_coupling_size_MHz": 3.61, "highest_NQR_line_MHz": 0.725}, "Mn1": {"Vzz_1e21_V_per_m2": -1.51, "asymmetry": 0.37, "isotope": "55Mn", "quadrupole_coupling_size_MHz": 12.1, "highest_NQR_line_MHz": 3.53}, "Mn2": {"Vzz_1e21_V_per_m2": 1.97, "asymmetry": 0.17, "isotope": "55Mn", "quadrupole_coupling_size_MHz": 15.7, "highest_NQR_line_MHz": 4.69}, "Mn3": {"Vzz_1e21_V_per_m2": 3.13, "asymmetry": 0.19, "isotope": "55Mn", "quadrupole_coupling_size_MHz": 25.0, "highest_NQR_line_MHz": 7.45}, "H": {"Vzz_1e21_V_per_m2": 1.7, "asymmetry": 0.15, "isotope": "2H", "quadrupole_coupling_size_MHz": 0.118, "highest_NQR_line_MHz": 0.093}, "Si1": {"Vzz_1e21_V_per_m2": -4.65, "asymmetry": 0.51}, "Si2": {"Vzz_1e21_V_per_m2": -2.27, "asymmetry": 0.27}, "Si3": {"Vzz_1e21_V_per_m2": -3.17, "asymmetry": 0.74}, "Si4": {"Vzz_1e21_V_per_m2": -4.01, "asymmetry": 0.51}, "Si5": {"Vzz_1e21_V_per_m2": -3.69, "asymmetry": 0.92}, "O1": {"Vzz_1e21_V_per_m2": 5.26, "asymmetry": 0.63, "isotope": "17O", "quadrupole_coupling_size_MHz": 3.26, "highest_NQR_line_MHz": 0.917}, "O2": {"Vzz_1e21_V_per_m2": -8.97, "asymmetry": 0.66, "isotope": "17O", "quadrupole_coupling_size_MHz": 5.55, "highest_NQR_line_MHz": 1.56}, "O3": {"Vzz_1e21_V_per_m2": 8.41, "asymmetry": 0.26, "isotope": "17O", "quadrupole_coupling_size_MHz": 5.21, "highest_NQR_line_MHz": 1.54}, "O4": {"Vzz_1e21_V_per_m2": 7.81, "asymmetry": 0.24, "isotope": "17O", "quadrupole_coupling_size_MHz": 4.84, "highest_NQR_line_MHz": 1.43}, "O5": {"Vzz_1e21_V_per_m2": 5.36, "asymmetry": 0.04, "isotope": "17O", "quadrupole_coupling_size_MHz": 3.31, "highest_NQR_line_MHz": 0.994}, "O6": {"Vzz_1e21_V_per_m2": 8.0, "asymmetry": 0.32, "isotope": "17O", "quadrupole_coupling_size_MHz": 4.95, "highest_NQR_line_MHz": 1.46}, "O7": {"Vzz_1e21_V_per_m2": 7.89, "asymmetry": 0.35, "isotope": "17O", "quadrupole_coupling_size_MHz": 4.88, "highest_NQR_line_MHz": 1.43}, "O8": {"Vzz_1e21_V_per_m2": 4.6, "asymmetry": 0.65, "isotope": "17O", "quadrupole_coupling_size_MHz": 2.85, "highest_NQR_line_MHz": 0.798}, "O9": {"Vzz_1e21_V_per_m2": 7.97, "asymmetry": 0.6, "isotope": "17O", "quadrupole_coupling_size_MHz": 4.93, "highest_NQR_line_MHz": 1.4}, "O10": {"Vzz_1e21_V_per_m2": 4.37, "asymmetry": 0.21, "isotope": "17O", "quadrupole_coupling_size_MHz": 2.7, "highest_NQR_line_MHz": 0.804}, "O11": {"Vzz_1e21_V_per_m2": 5.2, "asymmetry": 0.23, "isotope": "17O", "quadrupole_coupling_size_MHz": 3.22, "highest_NQR_line_MHz": 0.955}, "O12": {"Vzz_1e21_V_per_m2": 4.51, "asymmetry": 0.34, "isotope": "17O", "quadrupole_coupling_size_MHz": 2.79, "highest_NQR_line_MHz": 0.82}, "O13": {"Vzz_1e21_V_per_m2": 5.33, "asymmetry": 0.89, "isotope": "17O", "quadrupole_coupling_size_MHz": 3.3, "highest_NQR_line_MHz": 0.887}, "O14": {"Vzz_1e21_V_per_m2": 5.04, "asymmetry": 0.71, "isotope": "17O", "quadrupole_coupling_size_MHz": 3.12, "highest_NQR_line_MHz": 0.866}, "O15": {"Vzz_1e21_V_per_m2": 4.17, "asymmetry": 0.69, "isotope": "17O", "quadrupole_coupling_size_MHz": 2.58, "highest_NQR_line_MHz": 0.719}}}, "ground_state": {"method": "r²SCAN+U", "program": "dft", "energy_above_hull_meV_per_atom": 0, "magnetic_order": "antiferromagnetic"}, "notes_on_the_results": {"notes": ["Where the asymmetry is near 1, Vzz's sign and axis say little."]}, "run_times": {"this_property": ["r²SCAN+U single point with electric field gradients (104 atoms, 45 k-points, spin-polarised): 15 min on 16 vCPUs (AMD EPYC)."]}}